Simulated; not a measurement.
{"formula": "BiIn2Se4", "space_group": "Imma", "property": "plasma frequency and Fermi velocity", "method": {"name": "r²SCAN+rVV10", "program": "The DFT code and BoltzTraP2 26.3.1", "known_error": "In our tests on 28 metals, its plasma frequencies missed the measured ones by 13% in the median and were mostly too high, most of all in the magnets Fe and FeSn, at 1.7 and 2.6 times the measured."}, "notes": ["BoltzTraP2 interpolated the bands from 95 irreducible k-points. The sums over the Fermi surface are at 300 K, without spin–orbit coupling. The plasma frequency is Drude's, unscreened. All electrons are taken to have one mean free path λ, which isn't calculated. Correlations that make electrons heavier are left out."], "caution": "The crystal's structure or ground state is in some doubt; see the notes after the results.", "structure": {"cell": {"a": 8.259, "b": 8.392, "c": 11.779}, "sites": [["Bi", "4a", 0, 0, 0], ["In", "4c", 0.25, 0.25, 0.25], ["In", "4e", 0, 0.25, 0.6334], ["Se", "8h", 0, 0.0226, 0.2491], ["Se", "8i", 0.2488, 0.25, 0.0105]], "relaxed_in": "r²SCAN+rVV10", "starting_structure": "a calculated one from the Alexandria database"}, "values": {"plasma_frequency_eV": 3.09, "rms_fermi_velocity_1e5_m_per_s": 6.61, "resistivity_times_mean_free_path_1e-16_ohm_m2": 34.2, "lowest_plasma_frequency_eV": 2.71, "highest_plasma_frequency_eV": 3.44, "resistivity_times_mean_free_path_along_best_axis_1e-16_ohm_m2": 28.3, "resistivity_times_mean_free_path_along_worst_axis_1e-16_ohm_m2": 43.9}, "ground_state": {"method": "r²SCAN+rVV10", "program": "dft", "energy_above_hull_meV_per_atom": 87, "magnetic_order": "none"}, "notes_on_the_results": {"notes": ["The plasma frequency is 3.44 eV along b, 3.09 along c and 2.71 along a, with a root mean square of 3.09. On their own k-mesh, these sums have 0.24 states per eV and atom at the Fermi level.", "The resistivity times λ is 28.3 × 10⁻¹⁶ Ω m² along b, 33.8 along c and 43.9 along a, with a harmonic mean of 34.2.", "The remaining notes are on the crystal's structure and ground state.", "The crystal lies 87 meV per atom above another structure of this formula, one built by analogy with a form of BiGa₂Se₄, in space group P4/nnc."]}, "run_times": {"this_property": ["r²SCAN+rVV10 single point with band energies, 3 runs (14 atoms, 5×5×5 k-mesh): from 14 s (bands at 38 k-points) to 42 s (bands at 320 k-points) on 16 vCPUs (AMD EPYC), summing to 80 s.", "BoltzTraP2, band interpolation and Boltzmann transport, 2 runs (14 atoms, 3 bands): 3 s (38 irreducible k-points) and 3 s (95 irreducible k-points) on 4 vCPUs (AMD EPYC).", "Together these used 22 vCPU-minutes."]}}